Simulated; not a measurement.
{"formula": "Sb2S3", "space_group": "P2_1/c", "property": "electronic permittivity and Born charges", "method": {"name": "HSE06 perturbation theory, with the ions held, on the structure from r²SCAN+rVV10", "program": "dft", "known_error": "In our tests of HSE06 on 19 crystals without moments, the electronic permittivity was typically 2% from the measured one, and at worst 35% too low."}, "notes": ["The indices and the reflectance, at normal incidence, hold well below the gap and above the vibrations, and the polarisability is by Clausius and Mossotti's relation. A single permittivity is a mean over directions, and the single index and the reflectance follow from the mean electronic permittivity. The principal indices are listed lowest first, and the birefringence is their spread.", "Tensors have x along a and y in the plane of a and b, and a Born tensor is that of the atom at its site's listed position, with a row for each direction of the field. An element's sites are numbered in the structure's order.", "The structure's stability wasn't tested in HSE06.", "The values leave out spin–orbit coupling.", "The remaining notes are on the crystal's structure and ground state.", "The gap in r²SCAN+rVV10 is typically 20 to 30% too narrow, by our tests."], "caution": "Some of these results are doubtful; see the notes after them.", "structure": {"cell": {"a": 4.248, "b": 9.823, "c": 13.172, "beta": 108.32}, "sites": [["Sb", "4e", 0.1125, 0.1781, 0.4885], ["Sb", "4e", 0.3911, 0.1751, 0.7625], ["S", "4e", 0.0843, 0.6071, 0.6017], ["S", "4e", 0.3576, 0.1018, 0.348], ["S", "4e", 0.4101, 0.7072, 0.3767]], "relaxed_in": "r²SCAN+rVV10", "starting_structure": "a calculated one from the Open Quantum Materials Database"}, "values": {"electronic_permittivity": 7.64, "refractive_index": 2.76, "principal_refractive_indices": [2.469, 2.784, 3.012], "birefringence": 0.543, "reflectance_below_the_gap": 0.22, "electronic_polarisability_Å3_per_formula_unit": 21.4, "electronic_permittivity_tensor": [[7.78, 0, -0.19], [0, 6.09, 0], [-0.19, 0, 9.04]], "born_charges_e": [{"site": "Sb1", "mean": 3.1, "tensor": [[3.41, -0.32, -0.13], [-0.02, 1.76, 0.07], [0.45, 0.19, 4.13]]}, {"site": "Sb2", "mean": 3.21, "tensor": [[3.49, -0.55, -0.09], [-0.26, 2.07, 0.75], [-0.66, -0.06, 4.05]]}, {"site": "S1", "mean": -1.84, "tensor": [[-2.3, 0.32, -0.66], [0.11, -1.03, 0.55], [-0.42, 0.77, -2.2]]}, {"site": "S2", "mean": -2.2, "tensor": [[-2.24, -0.31, 0.86], [0.16, -1.85, 0.13], [0.57, 0.57, -2.5]]}, {"site": "S3", "mean": -2.27, "tensor": [[-2.35, -0.62, 0.02], [-0.3, -0.96, -0.27], [0.06, -0.04, -3.49]]}]}, "measured": ["Measured on Sb2S3 (phase not stated): electronic permittivity 9.5 (single crystal, along c, 90 K, far-infrared reflectivity).", "Measured on Sb2S3 (Pnma): electronic permittivity 7.2 (in the basal plane, 320 K, infrared reflectance).", "Measured on Sb2S3 (amorphous): refractive index 3.148 (at 633 nm, ellipsometry).", "Measured on Sb2S3 (Pnma): refractive index 3.308 (at 1550 nm, crystalline state, ellipsometry).", "Measured on Sb2S3 (stibnite, Pnma): size of the birefringence 0.61 (single crystal, at 610 nm, difference of two measured principal indices).", "Measured on Sb2S3 (stibnite, Pnma): size of the birefringence 0.37 (single crystal, at 431 nm, difference of two measured principal indices).", "Measured on Sb2S3 (stibnite, Pnma): size of the birefringence 0.75 (single crystal, at 589 nm, difference of two measured principal indices)."], "ground_state": {"method": "r²SCAN+rVV10", "program": "dft", "energy_above_hull_meV_per_atom": 34, "magnetic_order": "none"}, "notes_on_the_results": {"notes": ["Those differ slightly, which adds to the error of any difference between the runs, and can by itself fail a check.", "The field's first k-mesh was too coarse, so HSE06's response is from a finer one.", "Light that passes straight through the layers has indices of 2.784 and 3.012, which differ by 0.227.", "The remaining notes are on the crystal's structure and ground state.", "The crystal lies 34 meV per atom above another structure of this formula, one from the Materials Project in space group Pnma, whose strongest bonds, judged by their lengths, form chains."]}, "run_times": {"this_property": ["HSE06 single point (20 atoms, 12 k-points): 24 s on 16 vCPUs (AMD EPYC).", "HSE06 DFPT permittivity and Born charges with their ground state (20 atoms, 12 k-points): 20 min on 32 vCPUs (AMD EPYC).", "r²SCAN DFPT permittivity and Born charges with their ground state (20 atoms, 12 k-points): 1.8 min on 16 vCPUs (AMD EPYC).", "r²SCAN DFPT permittivity and Born charges with their ground state (20 atoms, 32 k-points, further k-points of its own for the field's response): 79 s on 16 vCPUs (AMD EPYC).", "HSE06 DFPT permittivity and Born charges with their ground state (20 atoms, 45 k-points, further k-points of its own for the field's response): 6.3 min on 32 vCPUs (AMD EPYC).", "Together these used 15 vCPU-hours."]}}